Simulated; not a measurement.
{"formula": "Na2Ti3O7", "space_group": "P2_1/m", "property": "the gap and the moments in a hybrid functional", "method": {"name": "a hybrid functional, starting from the crystal as relaxed in r²SCAN", "program": "dft", "settings": {"hybrid": "B3LYP"}, "run_in": "B3LYP", "as_run": ["The DFT code calculated the crystal as relaxed in r²SCAN, with no atom moved, in B3LYP, which has 20% exact exchange at every range, with parameters fitted to molecules."], "in_general": "Bands and any moments are made self-consistent in the hybrid from the ground state's magnetic order, with atoms held and without spin–orbit coupling. The less a crystal screens, the more exact exchange it needs. In our tests against 125 nonmagnetic solids' measured gaps, HSE06 was mostly nearer where PBE0 gave under 5 eV, which averaged 0.5 too wide. PBE0 was nearer above. Beyond 6.5 eV both fell short. The DFT code gives the levels and the moments, and our own scripts find the band edges among them."}, "notes": ["The DFT code calculated the crystal as relaxed in r²SCAN, with no atom moved, in B3LYP, which has 20% exact exchange at every range, with parameters fitted to molecules."], "structure": {"cell": {"a": 8.551, "b": 3.784, "c": 9.137, "beta": 101.72}, "sites": [["Na", "2e", -0.0015, 0.25, 0.1585], ["Na", "2e", 0.1811, 0.25, 0.5854], ["Ti", "2e", 0.5313, 0.25, 0.2802], ["Ti", "2e", 0.6473, 0.25, 0.985], ["Ti", "2e", 0.7496, 0.25, 0.6763], ["O", "2e", 0.3034, 0.25, 0.3171], ["O", "2e", 0.415, 0.25, 0.0436], ["O", "2e", 0.5153, 0.25, 0.7535], ["O", "2e", 0.6497, 0.25, 0.4626], ["O", "2e", 0.7189, 0.25, 0.1876], ["O", "2e", 0.8255, 0.25, 0.9087], ["O", "2e", 0.9445, 0.25, 0.6532]], "relaxed_in": "r²SCAN", "starting_structure": "a measured one from the Crystallography Open Database"}, "values": {"band_gap_by_B3LYP_in_eV": 5.06}, "notes_on_the_results": {"notes": ["Band gap (B3LYP): 5.06 eV, indirect, from Γ to the zone-boundary point k = (0, 0, 0.5). The least direct gap is 5.08 eV, at Γ. r²SCAN's own gap is 3.57 eV, and its least direct gap is 3.58 eV. Here k is in the reciprocal axes of the conventional cell."]}, "run_times": {"this_calculation": ["B3LYP single point with band energies (24 atoms, 30 k-points, bands at 7 k-points): 3.2 min on 16 vCPUs (AMD EPYC)."]}}